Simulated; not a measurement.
{"formula": "HoOF", "space_group": "R-3m", "property": "Seebeck coefficient against doping and temperature", "of": {"carriers": "electrons"}, "method": {"name": "Boltzmann equation at a constant relaxation time, on r²SCAN's bands with spin–orbit coupling", "program": "VASP 6.6.1 and BoltzTraP2 26.3.1", "known_error": "In our only tests with gaps over 1 eV in r²SCAN, on three oxides and TiCoSb, whose gaps reach 2.2 eV, it fell short of all 14 measured coefficients, typically by a third."}, "notes": ["The bands are VASP's, with its own PAW files, since our DFT code can't give spin–orbit coupling with the PAW files that we made to hold 4f in the core. So their gap without the coupling can differ from the ground state's.", "BoltzTraP2 interpolated the bands from 113 k-points that symmetry leaves distinct, and misses further points near the edges by about 1 meV.", "Each mass is that of one parabolic band with as many electrons and the same conductivity or Seebeck coefficient.", "While one sign of carrier conducts, the coefficient depends on how the relaxation time changes with energy, and not on its length. The second set of values has scattering in proportion to the density of states, which in doped crystals missed measurements by more, nearly always falling short, and sometimes had the wrong sign.", "The highest power factor is sought among the dopings of 10¹⁷ to 10²¹ per cm³ that give the coefficient the carriers' own sign, and leave the Fermi level within 0.5 eV of the gap.", "Doping only moves the Fermi level in the static crystal's bands, which is crude at 10²¹ per cm³. Phonon drag and polarons are left out, and whether the crystal can be so doped or so heated isn't calculated.", "The remaining notes are on the crystal's structure and ground state.", "Ho is calculated as trivalent, with its 4f electrons held in the core, so their moment and levels are left out. Its PAW file is pslibrary's, regenerated with an added f projector that was set by agreement with VASP.", "The gap in r²SCAN is usually too narrow, but the 4f levels that are left out, above all Pr's and Tb's, can really lie inside a wide gap, and make the real one narrower still."], "caution": "Some of these results are doubtful; see the notes after them.", "values": {"net_doping_per_cm3": [1e+18, 1e+19, 1e+20, 1e+21], "seebeck_coefficient_microvolt_per_K": {"300 K": [-663, -465, -267, -80], "600 K": [-723, -524, -326, -131], "900 K": [-757, -558, -360, -163]}, "seebeck_coefficient_with_scattering_by_density_of_states_microvolt_per_K": {"300 K": [-657, -459, -261, -74], "600 K": [-714, -516, -317, -120], "900 K": [-744, -545, -346, -147]}, "seebeck_coefficient_by_axis_microvolt_per_K": {"a": {"300 K": [-663, -465, -267, -80], "600 K": [-722, -524, -326, -131], "900 K": [-756, -558, -359, -162]}, "c": {"300 K": [-676, -478, -281, -101], "600 K": [-761, -563, -366, -180], "900 K": [-836, -638, -441, -254]}}, "conductivity_over_relaxation_time_1e18_per_ohm_m_s": {"300 K": [0.021, 0.21, 2.1, 20], "600 K": [0.02, 0.2, 2.0, 19], "900 K": [0.019, 0.19, 1.9, 18]}, "conductivity_over_relaxation_time_by_axis_1e18_per_ohm_m_s": {"a": {"300 K": [0.031, 0.31, 3.1, 30], "600 K": [0.03, 0.3, 3.0, 29], "900 K": [0.028, 0.28, 2.8, 27]}, "c": {"300 K": [0.00027, 0.0027, 0.027, 0.3], "600 K": [0.00031, 0.0031, 0.031, 0.35], "900 K": [0.00039, 0.0039, 0.039, 0.45]}}, "fermi_level_above_the_conduction_band_bottom_eV": {"300 K": [-0.15, -0.09, -0.02, 0.08], "600 K": [-0.33, -0.21, -0.09, 0.07], "900 K": [-0.53, -0.35, -0.17, 0.04]}, "conductivity_mass_in_electron_masses": {"300 K": [1.3, 1.3, 1.3, 1.4], "600 K": [1.4, 1.4, 1.4, 1.5], "900 K": [1.5, 1.5, 1.5, 1.5]}, "seebeck_mass_in_electron_masses": {"300 K": [3.7, 3.7, 3.6, 2.8], "600 K": [3.0, 2.9, 2.9, 2.5], "900 K": [2.6, 2.6, 2.5, 2.3]}, "highest_power_factor_over_relaxation_time_1e10_W_per_m_K2_s": {"300 K": 19, "600 K": 35, "900 K": 49}, "doping_at_that_power_factor_per_cm3": {"300 K": 3e+20, "600 K": 6e+20, "900 K": 9e+20}, "seebeck_coefficient_at_that_power_factor_microvolt_per_K": {"300 K": -169, "600 K": -172, "900 K": -176}, "gap_of_these_bands_eV": 5.63}, "structure": {"cell": {"a": 3.765, "c": 18.729}, "sites": [["Ho", "6c", 0, 0, 0.2416], ["O", "6c", 0, 0, 0.1212], ["F", "6c", 0, 0, 0.3695]], "relaxed_in": "r²SCAN", "starting_structure": "a calculated one from the Materials Project"}, "ground_state": {"method": "r²SCAN", "program": "our DFT code", "energy_above_hull_meV_per_atom": 0, "magnetic_order_without_4f_moments": "none"}, "notes_on_the_results": {"notes": ["The bands have a gap of 5.63 eV, against a gap of 5.65 eV without spin–orbit coupling. The 4f electrons of Ho are held in the core. That leaves out their moments, which would scatter the carriers, and their levels, which may lie in the gap and trap them.", "Within 0.3 eV of their bottom, the conduction bands have minima at a point near k = (0.33, 0.34, 0.12) (2 valleys). Here k is in the reciprocal axes of the conventional cell. Valleys with a barrier of under 15 meV between them count as one.", "The values without an axis are for grains of all orientations side by side. It can conduct under 5% as well along c as it does at best, so the coefficient there is of little use.", "The remaining notes are on the crystal's structure and ground state.", "Only estimates put some other structures of this formula higher, so one may still be lower. They rest on stored DFT results in VASP's r²SCAN, shifted by a fit to the scale of our DFT code's r²SCAN. Only the shift depends on structures that a learned potential relaxed."]}, "run_times": {"this_property": ["VASP, r²SCAN single point, 2 runs (6 atoms): 20 s (64 k-points, light settings) and 46 s (256 k-points) on 4 vCPUs.", "VASP, r²SCAN single point with band energies (6 atoms, 108 k-points, bands at 110 k-points): 99 s on 4 vCPUs (AMD EPYC).", "VASP, r²SCAN+SOC single point with band energies, 2 runs (6 atoms, 108 k-points): 9.8 min (bands at 79 k-points) and 12 min (bands at 58 k-points) on 4 vCPUs.", "BoltzTraP2, band interpolation and Boltzmann transport (6 atoms, 4 bands, 113 irreducible k-points): 5 s on 4 vCPUs (AMD EPYC).", "BoltzTraP2, band interpolation and search for valleys (6 atoms, 4 bands, 113 irreducible k-points): 3 s on 4 vCPUs (AMD EPYC).", "Together these used 99 vCPU-minutes."]}}